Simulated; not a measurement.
{"formula": "CsHgSiTe3", "space_group": "C2/m", "property": "Bader charges", "method": {"name": "r²SCAN+rVV10, with Bader's analysis of the density", "program": "our DFT code", "known_error": "In our tests on over 100 crystals, our DFT code's and VASP's mean charges of an element differed by 0.01 e in the median, and by about 0.3 e at most, in perchlorates, where our DFT code's match a calculation with all the electrons."}, "notes": ["Sites are numbered by element in the order of the structure's list, and are given only where an element's atoms differ by 0.05 e or more.", "A Bader charge is not an oxidation state: in a salt it's usually smaller, and in an alloy it also counts how the atoms share the space.", "Our own script averages the atoms' charges, and gives any maximum of the density on a bond between two like atoms of a non-metal or metalloid to those atoms.", "The values leave out spin–orbit coupling.", "The remaining notes are on the crystal's structure and ground state.", "Without spin–orbit coupling, a narrow gap in r²SCAN+rVV10 of a compound of Sb, Te, Hg or Tl can be too wide as well as too narrow."], "caution": "The crystal's structure or ground state is in some doubt; see the notes after the results.", "values": {"mean_charges_e": {"Cs": 0.78, "Hg": 0.14, "Si": 0.75, "Te": -0.56}, "charges_of_unlike_sites_e": {"Te1": -0.74, "Te2": -0.47}, "mean_basin_volumes_Å3": {"Cs": 38.8, "Hg": 30.7, "Si": 16.1, "Te": 45.5}}, "structure": {"cell": {"a": 13.335, "b": 8.247, "c": 8.334, "beta": 104.23}, "sites": [["Cs", "4i", 0.1573, 0, 0.7388], ["Hg", "4g", 0, 0.2786, 0], ["Si", "4i", 0.4908, 0, 0.6361], ["Te", "4i", 0.3405, 0, 0.1561], ["Te", "8j", 0.1077, 0.2467, 0.3212]], "relaxed_in": "r²SCAN+rVV10", "starting_structure": "a calculated one from the Alexandria database"}, "ground_state": {"method": "r²SCAN+rVV10", "program": "our DFT code", "energy_above_hull_meV_per_atom": 45, "magnetic_order": "none"}, "notes_on_the_results": {"notes": ["The remaining notes are on the crystal's structure and ground state.", "The crystal lies 45 meV per atom above another structure of this formula, one from our own calculations in space group P-1."]}, "run_times": {"this_property": ["Our DFT code, r²SCAN+rVV10 single point with Bader charges (12 atoms, 100 k-points): 21 s on 16 vCPUs (Intel Xeon)."]}}